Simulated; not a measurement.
{"formula": "HfCoAl", "space_group": "P-62m", "property": "Bader charges", "method": {"name": "r²SCAN, with Bader's analysis of the density", "program": "our DFT code", "known_error": "In our tests on over 100 crystals, our DFT code's and VASP's mean charges of an element differed by 0.01 e in the median, and by about 0.3 e at most, in perchlorates, where our DFT code's match a calculation with all the electrons."}, "notes": ["Sites are numbered by element in the order of the structure's list, and are given only where an element's atoms differ by 0.05 e or more.", "A Bader charge is not an oxidation state: in a salt it's usually smaller, and in an alloy it also counts how the atoms share the space.", "Our own script averages the atoms' charges, and gives any maximum of the density on a bond between two like atoms of a non-metal or metalloid to those atoms.", "Electrons between the atoms, as in an electride, count as an atom's unless the density has a maximum there.", "The values leave out spin–orbit coupling.", "The remaining notes are on the crystal's structure and ground state.", "r²SCAN puts the magnetic metals Cr, Fe and Co too low in energy beside many of their compounds, so one that has been made can seem unstable, most of all where that element is among its competing phases.", "r²SCAN can give a metal moments that are too large, or that the real one lacks, and can choose the wrong order."], "caution": "The crystal's structure or ground state is in some doubt; see the notes after the results.", "values": {"mean_charges_e": {"Hf": 1.42, "Co": -2.46, "Al": 1.04}, "charges_of_unlike_sites_e": {"Co1": -3.1, "Co2": -2.14}, "mean_basin_volumes_Å3": {"Hf": 14.2, "Co": 21.7, "Al": 10.1}}, "structure": {"cell": {"a": 6.993, "c": 3.258}, "sites": [["Hf", "3f", 0.405, 0, 0], ["Co", "1a", 0, 0, 0], ["Co", "2d", "1/3", "2/3", 0.5], ["Al", "3g", 0.743, 0, 0.5]], "relaxed_in": "r²SCAN", "starting_structure": "a calculated one from the Open Quantum Materials Database"}, "ground_state": {"method": "r²SCAN", "program": "our DFT code", "energy_above_hull_meV_per_atom": 11, "magnetic_order": "ferrimagnetic", "kind_of_order_is_decided_in_this_method": false}, "notes_on_the_results": {"notes": ["The remaining notes are on the crystal's structure and ground state.", "The magnetic order is undecided, since most of the net moment is that of Co spins, alone or in chains or layers, on which the other spins' couplings largely cancel, and no order was obtained that differs only in that these alternate."]}, "run_times": {"this_property": ["Our DFT code, r²SCAN single point with Bader charges (9 atoms, 720 k-points, spin-polarised): 55 s on 16 vCPUs (AMD EPYC)."]}}